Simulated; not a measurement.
{"formula": "Ba2SnSbS5", "space_group": "Cmc2_1", "property": "orbital make-up of the electronic states", "method": {"name": "r²SCAN+rVV10, with Löwdin's projections of the states", "program": "our DFT code", "known_error": "In our tests on 61 crystals, our DFT code and VASP agreed within 0.05 eV on a centre and 1 point on a share nine times in ten, but another choice of orbitals often changes a share by 10 to 60% of itself, and typically moves a centre by 0.1 eV, or by 0.3 for an early metal's d and 0.7 for a metal's p."}, "notes": ["Our DFT code projects the states on free atoms' orbitals, made orthogonal by Löwdin's method, and our own script averages over energy, so counts and shares are approximate.", "A shell's centre is the mean energy of the middle 80% of its filled states, over all its element's atoms, and its marks are the means around their 10% and 90% points. Its count includes its share of the bonds, so a formally empty shell has one too.", "Energies are from the Fermi level, and states are counted down to −17 eV. A shell may have gaps between its marks, so its centre is a mean and needn't be a level. Weight in a distant band can pull a mark far out, and the centre too.", "Densities of states are of both spins, and are converged to about 5%, except beside narrow peaks and in dips. Those at the Fermi level are averaged over about 0.1 eV, so beside a steep edge they take in its tail.", "The rest of the states lies in shells that aren't named, such as most elements' outer s, or in no orbital, as between the atoms. Most metals' empty p shells aren't projected on, so their neighbours' counts and shares take in part of that weight.", "The empty d shell of Ba is projected on for the shares, and not for the counts.", "The d shell of Ba is wide enough to take in part of the neighbours' states, so its weight at the Fermi level can be too high.", "These states are calculated without spin–orbit coupling, which would split Ba 5p, Sb 5p and Sn 5p."], "values": {"filled_shells": {"Ba 5p": {"electrons_per_atom": 6.0, "centre_eV": -13.67, "lower_mark_eV": -14.5, "upper_mark_eV": -12.8}, "Sn 5s": {"electrons_per_atom": 1.4, "centre_eV": -8.06, "lower_mark_eV": -14.6, "upper_mark_eV": -1.1}, "Sn 5p": {"electrons_per_atom": 2.0, "centre_eV": null, "lower_mark_eV": null, "upper_mark_eV": -2.2}, "Sb 5s": {"electrons_per_atom": 1.9, "centre_eV": -9.14, "lower_mark_eV": -14.1, "upper_mark_eV": -2.0}, "Sb 5p": {"electrons_per_atom": 2.4, "centre_eV": null, "lower_mark_eV": null, "upper_mark_eV": -2.8}, "S 3p": {"electrons_per_atom": 4.9, "centre_eV": -3.52, "lower_mark_eV": -6.1, "upper_mark_eV": -2.2}}, "states_at_the_fermi_level_per_eV_per_atom": 0.2, "mean_states_per_eV_per_atom_in_ranges_from_the_fermi_level": {"−1.5 to 0 eV": 0.1, "−0.3 to 0 eV": 0.086, "0 to 0.3 eV": 0.2, "0 to 1.5 eV": 0.18}, "shares_at_the_fermi_level_percent": {"Sb 5p": 39, "S 3p": 28, "Sn 5s": 8, "Ba 5d": 8, "Sn 5p": 4, "the rest": 12}, "states_at_the_fermi_level_per_eV_per_atom_of_its_element": {"Ba 5d": 0.068, "Sn 5s": 0.15, "Sn 5p": 0.079, "Sb 5s": 0.005, "Sb 5p": 0.7, "S 3p": 0.1}}, "structure": {"cell": {"a": 4.486, "b": 17.929, "c": 12.176}, "sites": [["Ba", "4a", 0, 0.1144, 0], ["Ba", "4a", 0, 0.1277, 0.3821], ["Sn", "4a", 0, 0.4434, 0.237], ["Sb", "4a", 0, 0.2185, 0.6651], ["S", "4a", 0, 0.0365, 0.6538], ["S", "4a", 0, 0.2869, 0.0314], ["S", "4a", 0, 0.3143, 0.3223], ["S", "4a", 0, 0.3535, 0.6884], ["S", "4a", 0, 0.4967, 0.9174]], "relaxed_in": "r²SCAN+rVV10", "starting_structure": "a calculated one from the Alexandria database"}, "ground_state": {"method": "r²SCAN+rVV10", "program": "our DFT code", "energy_above_hull_meV_per_atom": 58, "magnetic_order": "none"}, "notes_on_the_results": {"notes": ["Part of Sn 5p lies far down, among the s bands, which pull its lower mark down to −14.2 eV, and can pull its centre too, which comes out at −6.71 eV, so neither is given as a value.", "Part of Sb 5p lies far down, among the s bands, which pull its lower mark down to −12.7 eV, and can pull its centre too, which comes out at −5.40 eV, so neither is given as a value.", "Within 1.5 eV of the Fermi level the density of states, per eV and atom and averaged over about 0.1 eV, is highest (0.46) at the upper end of that range. Within 1.5 eV of the Fermi level it is lowest (0.054) at −0.30 eV."]}, "run_times": {"this_property": ["Our DFT code, r²SCAN+rVV10 single point with density of states, 2 runs (18 atoms, 192 k-points, 1,350-point k-mesh for the density of states): 2.9 to 3.7 min each on 16 vCPUs (AMD EPYC).", "Of these, the runs added for the analysis of the shells (methods run: r²SCAN+rVV10) used 47 vCPU-minutes.", "Of these, the runs added for the analysis of the Fermi level (methods run: r²SCAN+rVV10) used 59 vCPU-minutes.", "A calculation may also rest on runs that weren't added for it."]}}